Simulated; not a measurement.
{"formula": "TaCu4Au", "space_group": "F-43m", "property": "band gap under pressure", "method": {"name": "r²SCAN, from cells of slightly less and more volume with the shape and atoms relaxed, at 0 K", "program": "dft", "known_error": "In our tests of r²SCAN on nine mostly stiff crystals without moments, the gap's dE/d ln V was on average 1.0 eV from the measured one and its dE/dP 7 meV per GPa, though a soft crystal's error per GPa can be many times that."}, "notes": ["The remaining notes are on the crystal's structure and ground state.", "The ground state's two gaps alone don't show whether spin–orbit coupling has inverted the bands.", "In an intermetallic compound, boride, carbide or silicide of a transition metal, the gap in r²SCAN can be too wide as well as too narrow."], "caution": "Some of these results are doubtful; see the notes after them.", "structure": {"cell": {"a": 6.8}, "sites": [["Ta", "4a", 0, 0, 0], ["Cu", "16e", 0.6252, 0.6252, 0.6252], ["Au", "4c", 0.25, 0.25, 0.25]], "relaxed_in": "r²SCAN", "starting_structure": "a calculated one from the Alexandria database"}, "values": {"gap_slope_with_pressure_meV_per_GPa": 4.5, "gap_slope_with_log_volume_eV": -0.9, "least_direct_gap_slope_with_log_volume_eV": -1.58, "hydrostatic_bulk_modulus_GPa": 198}, "ground_state": {"method": "r²SCAN", "program": "dft", "energy_above_hull_meV_per_atom": 40, "band_gap_eV": 0.1, "band_gap_with_spin_orbit_eV": 0.18, "magnetic_order": "none"}, "notes_on_the_results": {"notes": ["With 1% less and more volume (steps of 0.01 in ln V), and the shape and atoms relaxed, the pressure changes by +2.03 and −1.93 GPa, which is a bulk modulus of 198 GPa.", "The r²SCAN gap changes by +9 meV when squeezed and by −9 meV when stretched, so dE/d ln V is −0.90 eV and dE/dP is 4.5 meV per GPa.", "The least direct gap changes by +17 meV when squeezed and by −15 meV when stretched, so its dE/d ln V is −1.58 eV and its dE/dP is 8.0 meV per GPa.", "A slope of under 1 eV in the volume is within the method's error, so even its sign is unsure.", "Spin–orbit coupling may invert the bands, and these values, which leave it out, could then be far off."]}, "run_times": {"this_property": ["r²SCAN relaxation in a fixed cell, 3 runs (6 atoms, 8×8×8 k-mesh): from 9 s (1 step) to 13 s (3 steps) on 4 vCPUs (Intel Xeon), summing to 31 s.", "r²SCAN single point with band energies, 3 runs (6 atoms): from 12 s (7×7×7 k-mesh, bands at 69 k-points) to 15 s (8×8×8 k-mesh, bands at 109 k-points) on 4 vCPUs (Intel Xeon), summing to 40 s.", "Together these used 4.7 vCPU-minutes."]}}